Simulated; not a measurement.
{"formula": "PbZnVO4(OH)", "space_group": "Pnma", "property": "relaxed structure and formation energy", "method": {"name": "r²SCAN", "program": "dft", "known_error": "On oxides and halides in our tests, it missed measured formation enthalpies by 0.07 eV per atom and volumes by 1% on average. Its competing phases and elements may have used any of our builds. Put on one zero, their energies agreed within 0.13 meV per atom in nine of ten, but about one magnetic run in fifty ended in another state."}, "notes": ["A learned potential took the relaxation's first steps, and DFT finished it. No distortion of lower symmetry was looked for, except any that an order of spins or orbitals brings, so the crystal may be unstable against one.", "The values with spin–orbit coupling rest on a further run, with no atom moved. All the others leave it out. In our tests on four compounds of Pb, formation energies lay 0.12 eV per atom below measured enthalpies on average without the coupling, and 0.03 below with it.", "The hull is built from a list of measured and predicted phases of these elements, in the same method. Most of those were relaxed by a learned potential and then loosely by DFT, which in a few left the potential's cell as it was.", "In our tests the cohesive energies of 22 transition metals missed by 0.4 eV per atom on average, and a compound carries its elements' errors in proportion.", "Without spin–orbit coupling, which lowers free atoms of Tl, Pb, Bi and Po, the cohesive energy is too high.", "A label such as O1 counts that element's sites, in the structure's order.", "Our list of phases has no other structure of this formula, so none was compared.", "In our tests on thirteen oxides of pentavalent V, the gap in r²SCAN was from 13% narrower than the measured one to 30% wider, and more often wider."], "structure": {"cell": {"a": 7.584, "b": 6.064, "c": 9.406}, "sites": [["Pb", "4c", 0.1295, 0.25, 0.3257], ["Zn", "4a", 0, 0, 0], ["V", "4c", 0.1344, 0.25, 0.6895], ["O", "4c", 0.1457, 0.25, 0.0681], ["O", "4c", 0.3127, 0.25, 0.5733], ["O", "4c", 0.4562, 0.25, 0.9146], ["O", "8d", 0.1261, 0.0114, 0.7925], ["H", "4c", 0.2584, 0.25, 0.0169]], "relaxed_in": "r²SCAN", "before_relaxation": {"source": "a calculated one from the Materials Project", "space_group": "Pnma", "cell": {"a": 7.578, "b": 6.071, "c": 9.412}, "sites": [["Pb", "4c", 0.1287, 0.25, 0.3242], ["Zn", "4a", 0, 0, 0], ["V", "4c", 0.1322, 0.25, 0.6878], ["O", "4c", 0.1467, 0.25, 0.0673], ["O", "4c", 0.3123, 0.25, 0.5724], ["O", "4c", 0.4531, 0.25, 0.9183], ["O", "8d", 0.1234, 0.0105, 0.7909], ["H", "4c", 0.2602, 0.25, 0.0158]]}}, "values": {"formation_energy_eV_per_atom": -1.915, "energy_above_hull_meV_per_atom": 0, "cohesive_energy_eV_per_atom": 4.75, "band_gap_eV": 3.14, "gap_is_direct": true, "least_direct_gap_eV": 3.14, "density_g_per_cm3": 6.21, "volume_Å3_per_atom": 12.02, "magnetic_order": "none", "formation_energy_with_spin_orbit_eV_per_atom": -1.877, "band_gap_with_spin_orbit_eV": 3.06, "least_direct_gap_with_spin_orbit_eV": 3.06, "dimensions_of_bonding": 3, "is_polar": false, "nearest_neighbours_Å": {"O–H": 0.98, "V–O": 1.67, "Zn–O": 1.98, "Pb–O": 2.43}, "neighbours": {"Pb": "7 O at 2.43 to 2.77 Å [2 more O at 3.21 Å]", "Zn": "6 O (2 at 1.98, 2 at 2.17 and 2 at 2.19 Å) [ZnO₆ octahedron, uneven bonds, angles 86 to 94°]", "V": "4 O (1 at 1.67 and 3 at 1.74 Å) [VO₄ tetrahedron, angles 105 to 112°]", "O1": "1 H at 0.98 Å, 2 Zn at 1.98 Å (Zn–O–Zn 100°) and 1 Pb at 2.43 Å", "O2": "1 V at 1.74 Å, 2 Zn at 2.19 Å and 1 Pb at 2.71 Å", "O3": "1 V at 1.67 Å and 1 Pb at 2.77 Å (V–O–Pb 98°)", "O4": "1 V at 1.74 Å, 1 Zn at 2.17 Å (V–O–Zn 123°) and 2 Pb at 2.46 and 2.74 Å", "H": "1 O at 0.98 Å, facing 1 O at 1.78 Å (O–H···O 177°)"}, "shortest_distances_of_other_pairs_Å": {"Zn–Zn": 3.03, "Pb–V": 3.42, "Zn–V": 3.44, "Pb–Zn": 3.56, "V–V": 3.96}, "lowest_mixture_of_other_formulas": [{"formula": "Pb5V3O12(OH)", "space_group": "P6_3", "share_of_atoms": 0.489, "formation_energy_eV_per_atom": -1.98, "structure_is_from": "the Materials Project"}, {"formula": "Zn2VO4(OH)", "space_group": "Pnma", "share_of_atoms": 0.4, "formation_energy_eV_per_atom": -1.927, "structure_is_from": "the Materials Project"}, {"formula": "Zn(OH)2", "space_group": "P2_12_12_1", "share_of_atoms": 0.111, "formation_energy_eV_per_atom": -1.282, "structure_is_from": "the Materials Project"}], "energy_above_that_mixture_meV_per_atom": -34}, "measured": ["Measured: density 6.2 g/cm³ (descloizite, from specific gravity).", "Measured: density 6.2 g/cm³ (descloizite)."], "notes_on_the_results": {"notes": ["Through its 7 O, Pb shares edges with 2 Pb, 4 Zn and 1 V, and corners with 4 V. Through its 6 O, Zn shares edges with 4 Pb and 2 Zn, and corners with 4 V. Through its 4 O, V shares an edge with 1 Pb, and corners with 4 Pb and 4 Zn.", "The formation energy is relative to fcc Pb, hcp Zn, bcc V, O₂ molecules and H₂ molecules.", "The relaxed crystal is itself among the listed phases, one from the Materials Project, and the Materials Project or the COD lists a sample in its space group.", "No moments survive from a start with parallel spins.", "The band gap is direct, at Γ."]}, "run_times": {"relaxation_and_ground_state": ["The learned potential PET-OMat, first guess at the structure, which DFT may not use (36 atoms): 11 s on 4 vCPUs (AMD EPYC).", "r²SCAN single point, 2 runs (36 atoms): 13 s (16 k-points) and 32 s (24 k-points, spin-polarised) on 4 vCPUs (AMD EPYC).", "r²SCAN single point (36 atoms, 90 k-points): 14 s on 16 vCPUs (AMD EPYC).", "r²SCAN relaxation (36 atoms, 24 k-points, 7 steps): 18 s on 16 vCPUs (AMD EPYC).", "r²SCAN single point with band energies (36 atoms, 24 k-points, bands at 57 k-points): 17 s on 16 vCPUs (AMD EPYC).", "r²SCAN single point with band energies (36 atoms, 24 k-points, bands at 4 k-points): 20 s on 4 vCPUs (AMD EPYC).", "r²SCAN+SOC single point with band energies (36 atoms, 16 k-points, bands at 13 k-points): 25 s on 16 vCPUs (AMD EPYC).", "Together these used 25 vCPU-minutes."]}}